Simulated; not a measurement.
{"formula": "NiHfTeO6", "space_group": "P-31c", "property": "Bader charges", "method": {"name": "r²SCAN+U (U = 2.4 eV on Ni), with Bader's analysis of the density", "program": "our DFT code", "known_error": "In our tests on over 100 crystals, our DFT code's and VASP's mean charges of an element differed by 0.01 e in the median, and by about 0.3 e at most, in perchlorates, where our DFT code's match a calculation with all the electrons."}, "notes": ["A Bader charge is not an oxidation state: in a salt it's usually smaller, and in an alloy it also counts how the atoms share the space.", "Our own script averages the atoms' charges, and gives any maximum of the density on a bond between two like atoms of a non-metal or metalloid to those atoms.", "The values leave out spin–orbit coupling.", "The remaining notes are on the crystal's structure and ground state.", "In our tests on oxides of divalent Mn or Ni, the gap in r²SCAN with a U was mostly too narrow, by up to 1.8 eV.", "r²SCAN+U can choose the wrong magnetic order, or give one to a crystal that really has none."], "structure": {"cell": {"a": 5.247, "c": 8.796}, "sites": [["Ni", "2b", 0, 0, 0], ["Hf", "2c", "1/3", "2/3", 0.25], ["Te", "2d", "2/3", "1/3", 0.25], ["O", "12i", 0.0222, 0.3596, 0.6305]], "relaxed_in": "r²SCAN+U (U = 2.4 eV on Ni)", "starting_structure": "a calculated one from the Alexandria database"}, "values": {"mean_charges_e": {"Ni": 1.44, "Hf": 2.72, "Te": 3.41, "O": -1.26}, "mean_basin_volumes_Å3": {"Ni": 9.9, "Hf": 10.0, "Te": 8.4, "O": 12.8}}, "ground_state": {"method": "r²SCAN+U", "program": "our DFT code", "energy_above_hull_meV_per_atom": 129, "magnetic_order": "antiferromagnetic"}, "run_times": {"this_property": ["Our DFT code, r²SCAN+U single point with Bader charges (18 atoms, 245 k-points, spin-polarised): 32 s on 16 vCPUs (AMD EPYC)."]}}